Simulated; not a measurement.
{"formula": "Mo2O3(PO4)2", "space_group": "P2_1/m", "property": "Bader charges", "method": {"name": "r²SCAN, with Bader's analysis of the density", "program": "our DFT code", "known_error": "In our tests on over 100 crystals, our DFT code's and VASP's mean charges of an element differed by 0.01 e in the median, and by about 0.3 e at most, in perchlorates, where our DFT code's match a calculation with all the electrons."}, "notes": ["Sites are numbered by element in the order of the structure's list, and are given only where an element's atoms differ by 0.05 e or more.", "A Bader charge is not an oxidation state: in a salt it's usually smaller, and in an alloy it also counts how the atoms share the space.", "Our own script averages the atoms' charges, and gives any maximum of the density on a bond between two like atoms of a non-metal or metalloid to those atoms.", "The remaining notes are on the crystal's structure and ground state.", "The gap in r²SCAN is typically 20 to 30% too narrow, by our tests."], "caution": "The crystal's structure or ground state is in some doubt; see the notes after the results.", "structure": {"cell": {"a": 7.539, "b": 6.349, "c": 9.037, "beta": 105.06}, "sites": [["Mo", "2e", 0.1036, 0.25, 0.214], ["Mo", "2e", 0.3256, 0.25, 0.6495], ["P", "2e", 0.5658, 0.25, 0.3822], ["P", "2e", 0.9913, 0.25, 0.8317], ["O", "2e", 0.1003, 0.25, 0.7046], ["O", "2e", 0.1277, 0.25, 0.9862], ["O", "2e", 0.145, 0.25, 0.4134], ["O", "2e", 0.3998, 0.25, 0.2492], ["O", "2e", 0.4697, 0.25, 0.8224], ["O", "2e", 0.5187, 0.25, 0.5393], ["O", "2e", 0.8733, 0.25, 0.1551], ["O", "4f", 0.1347, 0.5578, 0.1989], ["O", "4f", 0.3107, 0.5545, 0.6172]], "relaxed_in": "r²SCAN", "starting_structure": "a calculated one from the Materials Project"}, "values": {"mean_charges_e": {"Mo": 2.9, "P": 3.9, "O": -1.24}, "charges_of_unlike_sites_e": {"O1": -1.33, "O2": -1.47, "O3": -0.95, "O4": -1.48, "O5": -0.63, "O6": -1.4, "O7": -0.75, "O8": -1.42, "O9": -1.38}, "mean_basin_volumes_Å3": {"Mo": 8.8, "P": 2.8, "O": 15.9}}, "ground_state": {"method": "r²SCAN", "program": "our DFT code", "energy_above_hull_meV_per_atom": 7, "magnetic_order": "none"}, "notes_on_the_results": {"notes": ["The basins leave out 5% of the cell, where the density is under 0.001 electrons per bohr³.", "The remaining notes are on the crystal's structure and ground state.", "The crystal's relaxation began in space group P-1 with 30 atoms in the primitive cell, and ended within 0.03 Å of the higher symmetry of space group P2_1/m.", "The crystal lies 7 meV per atom above another structure of this formula, one built by analogy with a form of W₂P₂O₁₁, in space group Pnma."]}, "run_times": {"this_property": ["Our DFT code, r²SCAN single point with Bader charges (30 atoms, 96 k-points): 22 s on 16 vCPUs (AMD EPYC)."]}}